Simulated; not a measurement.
{"material": "amorphous SiO₂/largely crystalline HfO₂ with an oxide layer of 50% Ge and 50% Sr", "family": "dipole layers between amorphous silica and largely crystalline hafnia", "design": {"dopant": "Ge", "codopant": "Sr", "share": 50}, "added_cations_1e14_per_cm2": {"Ge": 3.63, "Sr": 3.63}, "method": "Learned potentials made this structure. NEP89 quenched the two films, and PET-MAD relaxed them, and then, with every mass set to 25 u, melted the middle of the stack at 5000 K, held it at 3200 K for 4.5 ps, cooled it to 1400 K in 9 ps and then to 100 K, and relaxed it. r²SCAN at 500 eV (PAW, Γ point, dipole correction) then relaxed it for up to 12 steps, towards 0.12 eV/Å. Atoms tagged 0 stayed where the potentials put them, and those tagged 2 moved as one body. The undoped stacks' and crystalline oxides' values were calculated beforehand in the DFT code, with the same PAW files. A threshold shift is the vacuum step of a blank, which is the same stack with a layer of HfO₂, less this stack's.", "check_against_measurements": "This method missed its check: for six elements, differences between mean shifts were 0.32 V off, where 0.25 was allowed and predicting no change gives 0.44. That supports a large change's direction, and not its size. The other quantities are unchecked. No measured shift was compared for Ge. Measured with Sr alone, in other stacks: the most negative of five caps of unknown dose (Kirsch et al., Applied Physics Letters, 2008), whose shifts were 0.25 to 0.6 V in size (Sivasubramani et al., VLSI Symposium 2007).", "limits": "There is no silicon channel, gate metal or fixed charge, and the layer was put at the interface by hand. The potentials have no explicit long-range electrostatics. PET-MAD's energies favour large dipoles more than r²SCAN's do, so it probably exaggerates differences between layers. The slab's free faces can set its gap. The melt's height is fixed by an assumed volume for each oxide, which the added thickness mostly repeats.", "note": "This is one small glass. Its step scatters from glass to glass by 0.6 to 1.2 V, depending on the layer, so only the mean of many is a prediction. A state's shares are as the DFT code divides it among the atoms, and another division would give other shares.", "zero_of_the_shifts": "The blank only adds HfO₂ to HfO₂, which should shift nothing, yet its vacuum step lies 0.26 ± 0.05 V from that of the stack with no layer, for an unknown cause. So the zero of these shifts is unsure by about that much, and those from the blank were mostly more negative than the measured ones.", "threshold_shift_of_all_cells_V": {"mean": -0.64, "standard_error": 0.074, "cells": 128, "mean_from_the_stack_with_no_layer": -0.375}, "r2SCAN": {"vacuum_step_hafnia_less_silica_eV": 1.422, "slab_gap_eV": 3.671, "highest_filled_state_shares": {"Si": 0.01, "O": 0.95, "Hf": 0.04, "Ge": 0.0, "Sr": 0.01}, "lowest_empty_state_shares": {"Si": 0.14, "O": 0.66, "Hf": 0.03, "Ge": 0.13, "Sr": 0.04}, "threshold_shift_V": -1.819, "largest_force_left_eV_per_angstrom": 0.071, "dopants": {"Ge": {"effective_coordination_number": 4.05, "oxygen_bond_angstrom": 1.774, "share_of_its_oxygens_on_Si": 0.2, "share_of_its_oxygens_on_Hf": 0.6}, "Sr": {"effective_coordination_number": 5.52, "oxygen_bond_angstrom": 2.516, "share_of_its_oxygens_on_Si": 0.33, "share_of_its_oxygens_on_Hf": 0.72}}, "Si_O_Si_bridges": 44, "oxygens_on_one_Si": 8, "O_O_bonds": 0}, "structure_from_the_learned_potentials": {"cell_angstrom": [10.5, 10.5, 30.0], "elements": "Si O O Si Si Si Si O O Si Si O Si O O O O O O Si O O Si O O O O Si O Si O Si O O O O O O Si O O O Si O Si O Si Si O Si O Si Si O O Si O O O O O O O Si O Si O O O O O O O O O O Hf O O O O O O Hf Hf O Hf Hf Hf Hf O Hf O O Hf Hf Hf O O O O O O Hf Hf O O O O O O O Hf O O Hf O O O O O Hf O Hf O O O O O O O Hf O Hf O Hf Hf O O O Hf O Hf Hf Ge Sr O Sr O O Ge O O Ge O O Sr O O O O O Ge Sr", "tags": "11100111110010101000110110011010100010101011100001110010100110110111010111121121121111111211121121112122112111212211122121112212122112112111221111111111111111111111", "positions_angstrom": [[10.318, 0.423, 11.283], [4.01, 4.084, 10.815], [2.766, 8.136, 10.75], [3.596, 3.694, 6.578], [5.059, 10.08, 8.397], [7.156, 4.379, 12.057], [9.718, 3.07, 12.437], [7.911, 7.857, 15.962], [6.154, 0.886, 13.576], [1.75, 7.162, 11.567], [6.963, 6.134, 8.165], [6.933, 4.547, 8.455], [9.484, 8.182, 12.322], [4.485, 0.013, 5.187], [5.792, 3.775, 12.672], [4.47, 0.942, 7.701], [1.367, 0.896, 11.614], [0.477, 1.61, 7.844], [4.698, 9.013, 7.25], [1.615, 8.083, 7.036], [3.438, 4.878, 13.386], [10.182, 5.722, 9.323], [4.222, 6.594, 6.53], [9.987, 9.776, 12.399], [7.688, 3.756, 10.681], [10.227, 4.294, 7.187], [6.672, 10.283, 8.564], [4.101, 8.938, 11.112], [3.638, 2.191, 12.59], [5.058, 1.201, 6.184], [8.385, 3.875, 13.002], [3.952, 9.093, 5.786], [10.122, 0.009, 9.734], [4.401, 7.62, 5.25], [2.312, 8.982, 5.827], [0.42, 6.954, 6.964], [1.865, 5.728, 10.823], [8.428, 6.353, 7.462], [4.188, 3.048, 9.563], [5.656, 6.439, 7.273], [8.086, 8.251, 11.454], [4.059, 3.789, 8.125], [2.945, 1.122, 11.461], [3.257, 1.765, 10.018], [7.102, 3.209, 9.286], [4.502, 2.638, 5.733], [7.608, 0.792, 7.665], [0.862, 3.185, 7.662], [8.03, 2.126, 8.536], [6.805, 7.351, 11.11], [5.858, 9.028, 14.68], [0.725, 4.806, 10.179], [9.959, 5.845, 7.703], [2.048, 3.235, 6.561], [9.261, 7.399, 13.676], [10.395, 0.1, 8.098], [6.79, 6.976, 9.547], [1.39, 3.783, 9.088], [3.802, 5.15, 5.929], [4.462, 9.682, 9.764], [3.711, 10.275, 11.993], [8.996, 0.065, 7.236], [9.385, 1.707, 11.626], [4.167, 3.884, 12.428], [0.916, 9.347, 7.837], [6.688, 10.363, 14.807], [5.705, 2.485, 9.633], [5.386, 8.055, 11.581], [6.688, 1.162, 6.349], [0.059, 4.024, 11.448], [2.917, 7.122, 7.445], [6.91, 5.985, 12.031], [3.971, 2.506, 20.603], [1.495, 3.76, 20.256], [1.021, 8.445, 20.295], [6.827, 0.363, 24.813], [3.644, 5.891, 17.702], [6.132, 0.711, 16.144], [8.757, 6.14, 23.173], [9.67, 2.783, 19.705], [10.344, 0.01, 17.018], [10.021, 4.099, 22.432], [0.53, 5.022, 14.961], [10.139, 1.08, 18.728], [9.512, 6.71, 15.696], [7.1, 6.118, 19.008], [2.841, 1.434, 19.163], [5.461, 6.842, 20.18], [0.291, 2.523, 21.507], [5.355, 5.94, 23.682], [1.151, 0.925, 20.353], [5.663, 2.375, 21.813], [4.149, 5.276, 19.794], [3.668, 9.531, 23.641], [7.125, 10.256, 19.993], [10.431, 6.037, 21.877], [7.694, 7.718, 22.467], [1.716, 5.484, 18.041], [9.906, 7.933, 17.456], [4.147, 7.674, 18.659], [6.74, 4.941, 24.656], [8.068, 0.802, 18.068], [0.46, 7.64, 22.937], [5.587, 9.982, 23.622], [2.819, 8.836, 19.756], [6.507, 8.506, 20.907], [7.501, 2.806, 22.723], [6.29, 6.154, 21.884], [6.579, 1.944, 20.015], [3.757, 7.707, 21.296], [2.079, 2.603, 22.558], [10.111, 5.635, 19.926], [2.832, 0.674, 22.385], [6.153, 8.01, 23.793], [7.029, 3.438, 17.453], [8.963, 7.101, 19.004], [3.135, 4.634, 16.094], [6.473, 0.395, 22.005], [4.713, 4.226, 22.659], [9.139, 7.677, 21.013], [3.601, 6.671, 24.185], [3.078, 4.292, 21.37], [2.675, 10.168, 18.222], [2.244, 6.227, 14.769], [8.636, 9.397, 23.084], [9.98, 0.931, 22.528], [5.524, 10.448, 18.751], [8.992, 2.527, 24.762], [2.27, 7.265, 13.064], [1.928, 5.766, 22.15], [4.548, 1.417, 23.209], [6.19, 1.723, 18.024], [7.81, 5.228, 15.522], [8.269, 1.055, 23.643], [9.122, 5.508, 17.591], [10.306, 9.429, 21.74], [8.394, 4.182, 23.858], [9.22, 10.371, 20.182], [3.534, 10.452, 20.697], [7.726, 8.757, 18.64], [2.551, 7.798, 22.94], [1.546, 9.73, 22.689], [8.603, 9.495, 16.96], [0.28, 4.216, 18.57], [7.25, 5.172, 17.308], [1.03, 10.016, 14.987], [4.703, 2.715, 14.936], [6.021, 6.699, 14.724], [3.543, 7.121, 15.987], [4.093, 2.32, 17.623], [0.497, 3.319, 15.348], [5.569, 5.67, 16.985], [1.333, 2.295, 18.165], [4.486, 1.197, 14.063], [10.33, 2.554, 13.859], [9.93, 3.118, 16.684], [7.826, 2.715, 15.233], [1.935, 2.3, 15.401], [0.19, 7.57, 11.404], [3.394, 0.137, 14.799], [0.858, 7.546, 15.331], [8.283, 10.457, 15.032], [3.422, 2.95, 16.116], [4.479, 9.331, 16.755]]}, "structure_after_r2SCAN": {"cell_angstrom": [10.5, 10.5, 30.0], "elements": "Si O O Si Si Si Si O O Si Si O Si O O O O O O Si O O Si O O O O Si O Si O Si O O O O O O Si O O O Si O Si O Si Si O Si O Si Si O O Si O O O O O O O Si O Si O O O O O O O O O O Hf O O O O O O Hf Hf O Hf Hf Hf Hf O Hf O O Hf Hf Hf O O O O O O Hf Hf O O O O O O O Hf O O Hf O O O O O Hf O Hf O O O O O O O Hf O Hf O Hf Hf O O O Hf O Hf Hf Ge Sr O Sr O O Ge O O Ge O O Sr O O O O O Ge Sr", "tags": "11100111110010101000110110011010100010101011100001110010100110110111010111121121121111111211121121112122112111212211122121112212122112112111221111111111111111111111", "positions_angstrom": [[10.351, 0.458, 11.292], [4.02, 4.116, 10.796], [2.741, 8.199, 10.721], [3.596, 3.694, 6.578], [5.059, 10.08, 8.397], [7.178, 4.402, 12.054], [9.766, 3.126, 12.462], [7.978, 8.011, 16.032], [6.271, 1.037, 13.556], [1.783, 7.188, 11.572], [6.963, 6.134, 8.165], [6.933, 4.547, 8.455], [9.481, 8.216, 12.33], [4.485, 0.013, 5.187], [5.798, 3.826, 12.64], [4.47, 0.942, 7.701], [1.406, 0.906, 11.626], [0.477, 1.61, 7.844], [4.698, 9.013, 7.25], [1.615, 8.083, 7.036], [3.402, 4.89, 13.364], [10.191, 5.734, 9.315], [4.222, 6.594, 6.53], [9.985, 9.8, 12.366], [7.708, 3.763, 10.679], [10.227, 4.294, 7.187], [6.672, 10.283, 8.564], [4.1, 8.953, 11.116], [3.687, 2.226, 12.591], [5.058, 1.201, 6.184], [8.409, 3.913, 12.999], [3.952, 9.093, 5.786], [10.144, 0.041, 9.734], [4.401, 7.62, 5.25], [2.312, 8.982, 5.827], [0.42, 6.954, 6.964], [1.898, 5.778, 10.773], [8.428, 6.353, 7.462], [4.194, 3.058, 9.574], [5.656, 6.439, 7.273], [8.108, 8.272, 11.41], [4.059, 3.789, 8.125], [2.987, 1.14, 11.491], [3.275, 1.774, 10.032], [7.109, 3.213, 9.297], [4.502, 2.638, 5.733], [7.608, 0.792, 7.665], [0.862, 3.185, 7.662], [8.03, 2.126, 8.536], [6.82, 7.372, 11.095], [5.98, 9.191, 14.653], [0.752, 4.837, 10.176], [9.959, 5.845, 7.703], [2.048, 3.235, 6.561], [9.182, 7.461, 13.684], [10.395, 0.1, 8.098], [6.791, 6.994, 9.527], [1.39, 3.783, 9.088], [3.802, 5.15, 5.929], [4.46, 9.684, 9.755], [3.754, 10.292, 12.0], [8.996, 0.065, 7.236], [9.45, 1.761, 11.645], [4.17, 3.923, 12.418], [0.916, 9.347, 7.837], [6.82, 10.519, 14.793], [5.712, 2.489, 9.624], [5.395, 8.063, 11.558], [6.688, 1.162, 6.349], [0.092, 4.084, 11.457], [2.917, 7.122, 7.445], [6.948, 6.007, 11.998], [4.072, 2.693, 20.63], [1.615, 3.964, 20.266], [1.125, 8.663, 20.297], [6.945, 0.577, 24.83], [3.752, 6.081, 17.726], [6.253, 0.872, 16.125], [8.874, 6.353, 23.19], [9.768, 3.005, 19.73], [10.442, 0.178, 17.091], [10.139, 4.313, 22.449], [0.619, 5.134, 14.98], [10.215, 1.296, 18.763], [9.566, 6.85, 15.716], [7.21, 6.329, 19.024], [2.933, 1.642, 19.185], [5.562, 7.049, 20.217], [0.4, 2.74, 21.535], [5.472, 6.153, 23.7], [1.251, 1.147, 20.366], [5.776, 2.597, 21.845], [4.251, 5.476, 19.799], [3.785, 9.744, 23.658], [7.233, 10.457, 20.041], [10.546, 6.252, 21.903], [7.811, 7.931, 22.484], [1.818, 5.664, 17.99], [10.019, 8.099, 17.436], [4.242, 7.867, 18.664], [6.857, 5.154, 24.674], [8.169, 1.011, 18.064], [0.577, 7.854, 22.954], [5.705, 10.196, 23.64], [2.923, 9.04, 19.76], [6.607, 8.715, 20.928], [7.618, 3.02, 22.741], [6.396, 6.366, 21.89], [6.681, 2.136, 20.03], [3.872, 7.923, 21.303], [2.196, 2.816, 22.575], [10.266, 5.859, 19.934], [2.949, 0.888, 22.403], [6.27, 8.224, 23.81], [7.09, 3.639, 17.49], [9.09, 7.296, 19.023], [3.277, 4.797, 16.102], [6.59, 0.609, 22.023], [4.83, 4.44, 22.677], [9.252, 7.883, 21.028], [3.718, 6.885, 24.202], [3.179, 4.489, 21.408], [2.794, 10.377, 18.219], [2.319, 6.346, 14.793], [8.753, 9.61, 23.102], [10.097, 1.145, 22.545], [5.654, 10.622, 18.762], [9.109, 2.74, 24.78], [2.396, 7.301, 13.032], [2.045, 5.979, 22.168], [4.665, 1.631, 23.227], [6.293, 1.908, 18.069], [7.909, 5.382, 15.552], [8.387, 1.269, 23.661], [9.218, 5.677, 17.622], [10.422, 9.646, 21.777], [8.511, 4.396, 23.875], [9.318, 10.598, 20.215], [3.624, 10.651, 20.704], [7.877, 8.964, 18.679], [2.668, 8.012, 22.958], [1.663, 9.943, 22.706], [8.7, 9.676, 16.987], [0.391, 4.419, 18.595], [7.341, 5.369, 17.35], [1.236, 10.124, 15.196], [4.795, 2.859, 14.935], [6.143, 6.871, 14.74], [3.599, 7.307, 15.984], [4.2, 2.483, 17.63], [0.587, 3.437, 15.373], [5.67, 5.887, 16.992], [1.432, 2.506, 18.172], [4.62, 1.326, 14.1], [10.406, 2.673, 13.881], [10.006, 3.26, 16.701], [7.931, 2.872, 15.316], [2.042, 2.445, 15.417], [0.205, 7.543, 11.478], [3.528, 0.26, 14.819], [0.9, 7.667, 15.25], [8.41, 10.604, 15.029], [3.524, 3.109, 16.125], [4.63, 9.486, 16.782]]}, "run_times": ["melt and quench of 2 cells with the learned potential PET-MAD, 64 runs (164 atoms): 3,518 to 6,139 s each on 4 vCPUs (AMD EPYC).", "r²SCAN relaxation, 128 runs (164 atoms): 112 to 991 s each on 16 vCPUs (AMD EPYC, Intel Xeon).", "HSE06 single point, 4 runs (164 atoms): 433 to 729 s each on 16 vCPUs (AMD EPYC, Intel Xeon)."]}